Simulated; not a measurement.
{"formula": "Y6SbP3Se2", "space_group": "C2/m", "property": "plasma frequency and Fermi velocity", "method": {"name": "r²SCAN", "program": "The DFT code and BoltzTraP2 26.3.1", "known_error": "In our tests on 28 metals, its plasma frequencies missed the measured ones by 13% in the median and were mostly too high, most of all in the magnets Fe and FeSn, at 1.7 and 2.6 times the measured."}, "notes": ["BoltzTraP2 interpolated the bands from 557 irreducible k-points. The sums over the Fermi surface are at 300 K, without spin–orbit coupling. The plasma frequency is Drude's, unscreened. All electrons are taken to have one mean free path λ, which isn't calculated. Correlations that make electrons heavier are left out."], "structure": {"cell": {"a": 17.929, "b": 4.079, "c": 8.248, "beta": 104.1}, "sites": [["Y", "4i", 0.1625, 0, 0.5947], ["Y", "4i", 0.1728, 0, 0.0734], ["Y", "4i", 0.4963, 0, 0.2651], ["Sb", "2a", 0, 0, 0], ["P", "2c", 0, 0, 0.5], ["P", "4i", 0.3329, 0, 0.1685], ["Se", "4i", 0.3314, 0, 0.6632]], "relaxed_in": "r²SCAN", "starting_structure": "a calculated one from the Alexandria database"}, "values": {"plasma_frequency_eV": 3.88, "rms_fermi_velocity_1e5_m_per_s": 6.88, "resistivity_times_mean_free_path_1e-16_ohm_m2": 23.4, "lowest_plasma_frequency_eV": 3.46, "highest_plasma_frequency_eV": 4.11, "resistivity_times_mean_free_path_along_best_axis_1e-16_ohm_m2": 20.8, "resistivity_times_mean_free_path_along_worst_axis_1e-16_ohm_m2": 27.7}, "ground_state": {"method": "r²SCAN", "program": "dft", "energy_above_hull_meV_per_atom": 20, "magnetic_order": "none"}, "notes_on_the_results": {"notes": ["The plasma frequency is 4.11 eV along b, 4.04 at 14° from [101] and 3.46 at 26° from c, with a root mean square of 3.88. On their own k-mesh, these sums have 0.30 states per eV and atom at the Fermi level.", "The resistivity times λ is 20.8 × 10⁻¹⁶ Ω m² along b, 22.8 at 21° from [101] and 27.7 at 20° from [10−1], with a harmonic mean of 23.4."]}, "run_times": {"this_property": ["r²SCAN single point with band energies, 5 runs (12 atoms, 160 k-points): from 11 s (bands at 85 k-points) to 33 s (bands at 320 k-points) on 16 vCPUs (AMD EPYC), summing to 1.7 min.", "BoltzTraP2, band interpolation and Boltzmann transport, 3 runs (12 atoms, 3 bands): from 4 s (85 irreducible k-points) to 4 s (557 irreducible k-points) on 4 vCPUs (AMD EPYC), summing to 12 s.", "Together these used 29 vCPU-minutes."]}}